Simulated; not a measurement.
{"formula": "TmH2", "space_group": "Fm-3m", "property": "optical response and colour of a metal", "method": {"name": "r²SCAN", "program": "our DFT code", "known_error": "In our tests on 21 metals, its reflectance near 633 nm missed the measured one by 4 percentage points in the median, but by 19 to 28 in copper, TiN and AuAl₂, and in an earlier test by 38 in VN."}, "notes": ["The spectrum is that of independent particles, without local fields or spin–orbit coupling. The free electrons' damping isn't calculated, but taken as 0.1 eV. The transitions between bands are smeared by 0.1 eV, and their lifetimes, which would smooth peaks and dips, are left out.", "A reflectance is a flat surface's at normal incidence, and the colour is that of its mirror reflection in daylight. They and ε are means over polarisations. The film is free-standing and has that mean ε, and the sunlight is AM1.5G. The sphere is far smaller than the wavelength, and a value for a range is a mean over photon energy. The dip is the lowest clear local minimum from 390 to 750 nm, and its place is only rough.", "The 4f electrons of Tm are held in the core, so every transition from or to them is missing.", "The lowest plasmon is taken as the first energy at which ε₁ rises through zero with an ε₂ under 2, or under 5 if that zero is sharp. The strongest peak of energy loss can lie far higher.", "The remaining notes are on the crystal's structure and ground state.", "Tm is calculated as trivalent, with its 4f electrons held in the core, so their moment and levels are left out. Its PAW file is pslibrary's, regenerated with an added f projector that was set by agreement with VASP."], "structure": {"cell": {"a": 5.06}, "sites": [["Tm", "4a", 0, 0, 0], ["H", "8c", 0.25, 0.25, 0.25]], "relaxed_in": "r²SCAN", "starting_structure": "a measured one from the Crystallography Open Database"}, "values": {"unscreened_plasma_energy_of_free_electrons_eV": 5.11, "lowest_plasmon_eV": 1.82, "interband_onset_eV": 2.32, "width_of_clear_window_above_plasmon_eV": 0.5, "reflectance_percent": {"450 nm": 27, "550 nm": 15, "633 nm": 1, "650 nm": 1}, "permittivity_at_633_nm": {"ε1": 1.5, "ε2": 0.35}, "dip_in_reflectance": {"wavelength_nm": 650, "reflectance_percent": 1}, "interband_ε2": {"0.5 eV": 0.0, "0.75 eV": 0.0, "1 eV": 0.0, "1.25 eV": 0.0, "1.5 eV": 0.0, "2 eV": 0.0, "3 eV": 7.1, "5 eV": 4.4}, "colour_CIELAB": {"L*": 44, "a*": -14, "b*": -26, "C*": 29}, "sunlight_absorbed_by_an_opaque_piece_percent": 44, "daylight_through_a_10_nm_film_percent": 86, "absorption_of_a_small_sphere_in_water_um2_per_um3": {"400 to 700 nm": 7.1, "700 to 1350 nm": 35}, "mean_interband_ε2_from_800_to_2500_nm": 0.0}, "ground_state": {"method": "r²SCAN", "program": "our DFT code", "energy_above_hull_meV_per_atom": 0, "magnetic_order_without_4f_moments": "none"}, "notes_on_the_results": {"notes": ["With the transitions between bands, the lowest plasmon lies at 1.82 eV, where the mean ε₁ rises through zero and ε₂, with the free electrons' part, is 0.43.", "Up to 8 eV, the mean ε₂ of the transitions between bands has local peaks of 14 at 3.3 eV, 6.4 at 5.5 eV and 3.8 at 7.6 eV. It first reaches 1 at 2.32 eV. It stays under 1 from the plasmon up to 2.32 eV, which is a clear window of 0.50 eV.", "Between 0.5 and 5 eV, a small sphere of it in water absorbs with its most prominent peak at 1.55 eV, where its cross-section for each volume is 238 μm² per μm³ and ε is −3.5 + 0.70i. The sphere's plasmon needs ε₁ near −3.5 and a small ε₂."]}, "run_times": {"this_property": ["Our DFT code, r²SCAN single point with independent-particle optics (3 atoms, 12×12×12 k-mesh, 17 empty bands): 13 s on 4 vCPUs (AMD EPYC)."]}}